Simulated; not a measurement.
{"formula": "ScGeNbO6", "space_group": "P4_2nm", "property": "refractive index and optical absorption", "method": {"name": "r²SCAN by independent particles, moved to HSE06's gap, without excitons, local fields, phonons or spin–orbit coupling", "program": "dft", "known_error": "In our tests on 54 crystals with direct gaps over 1.2 eV, it missed the refractive index measured below the gap by 3% on average, while Abbe numbers were about a quarter too high, and absorption near the edge was often only half the measured."}, "notes": ["The onsets share the error of HSE06's gap. In our tests on 25 oxides of early transition metals to which it gave 2 to 4 eV, HSE06 missed the measured gap, mostly an edge of absorption, by 0.4 eV on average, and was usually too wide.", "The remaining notes are on the crystal's structure and ground state.", "The gap in r²SCAN is typically 20 to 30% too narrow, by our tests."], "structure": {"cell": {"a": 4.654, "c": 9.133}, "sites": [["Sc", "2a", 0, 0, 0], ["Ge", "2a", 0, 0, 0.3301], ["Nb", "2a", 0, 0, 0.6676], ["O", "4c", 0.1835, 0.1835, 0.4888], ["O", "4c", 0.1957, 0.1957, 0.1779], ["O", "4c", 0.2078, 0.2078, 0.8186]], "relaxed_in": "r²SCAN", "starting_structure": "a calculated one from the Alexandria database"}, "values": {"refractive_index_at_long_wavelengths": 2.13, "electronic_permittivity": 4.54, "refractive_index_at_589_nm": 2.19, "refractive_index_at_589_nm_by_polarisation": {"across c": 2.15, "along c": 2.26}, "birefringence_at_long_wavelengths": 0.107, "birefringence_at_589_nm": 0.111, "abbe_number": 28, "onset_of_direct_absorption_at_1_per_μm_eV": 4.44, "onset_above_band_gap_eV": 0.79, "onset_of_direct_absorption_at_10_per_μm_eV": 5.1, "direct_absorption_at_589_nm_per_μm": 0, "efficiency_of_an_ideal_solar_cell_0.5_μm_thick_by_direct_absorption_percent": 0.0}, "ground_state": {"method": "r²SCAN", "program": "dft", "energy_above_hull_meV_per_atom": 64, "magnetic_order": "none"}, "notes_on_the_results": {"notes": ["Every transition is moved up by 1.10 eV, which makes the least direct gap 3.65 eV, as in HSE06. That is also its band gap.", "The transition across r²SCAN's least direct gap, at Γ, is forbidden or nearly so: its Kane energy 2|p|²/m is under 0.01 eV. The first transition at that point whose mean Kane energy is 1 eV or more lies 2.15 eV higher.", "Direct absorption that is under 1 per μm, but can still matter in a thick piece, begins at the least direct gap of 3.65 eV.", "Some polarisation reaches 1 per μm at 4.39 eV, and at 4.73 eV all of them do, a spread of 0.35 eV. By axis, it is first reached at 4.39 eV across c and 4.73 eV along c.", "Up to 11 eV, the mean ε₂, smoothed by 0.1 eV, has peaks of 8.6 at 5.9 eV and 6.2 at 10.0 eV."]}, "run_times": {"this_property": ["HSE06 single point with band energies (18 atoms, 75 k-points, bands at 3 k-points): 20 s on 16 vCPUs (AMD EPYC).", "r²SCAN single point with independent-particle optics (18 atoms, 100 k-points, 50-point k-mesh for the optics, 141 bands, k·p interpolation between the k-points): 51 s on 4 vCPUs (AMD EPYC).", "r²SCAN single point with independent-particle optics (18 atoms, 100 k-points, 1 k-point for the optics, 47 empty bands): 19 s on 4 vCPUs (AMD EPYC).", "Together these used 10 vCPU-minutes."]}}